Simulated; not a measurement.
{"series": "Responses to fields and strains: GaN with n In on cation sites, in a cell of 48 formula units, as a film at -2% strain", "what_changes": "the number n", "about": "These values are gathered from the members' own records, and the series may have further members that aren't given here. A pair of members is compared in the methods that have both. The methods disagree on it if two put it in opposite orders, each by more than any stated margin, and it's otherwise too close to tell if one is within that margin. Signs are counted likewise. A percentage is null where the mean size is within the margin. Agreement between methods doesn't show that they're right.", "quantities": [{"quantity": "the wurtzite phase's static permittivity along c", "methods_and_checks": ["DFT, for one domain at 0 K, from structures that the learned potential PET-MAD proposed. Each functional has its own relaxations. Against measurements, the static permittivity of stress-free cells in r²SCAN+rVV10 had errors of +0 to +1% (2 values) in GaN."], "members": [{"member": "n = 0 (Ga48N48)", "r²SCAN+rVV10": 10.3, "r²SCAN": 10.4, "PBEsol": 10.91, "LDA": 10.45}, {"member": "n = 4 (Ga44In4N48)", "r²SCAN+rVV10": 10.61, "r²SCAN": 10.72, "PBEsol": 11.28, "LDA": 10.78}, {"member": "n = 8 (Ga40In8N48)", "r²SCAN+rVV10": 10.92, "r²SCAN": 11.03, "PBEsol": 11.64, "LDA": 11.11}, {"member": "n = 16 (Ga32In16N48)", "r²SCAN+rVV10": 11.53, "r²SCAN": 11.65, "PBEsol": 12.41, "LDA": 11.8}], "agreement": {"margin": 0.05, "all methods": {"on_each_member's_sign": {"agree": 4, "disagree": 0}, "on_each_pair's_order": {"agree": 6, "disagree": 0}}, "r²SCAN against r²SCAN+rVV10": {"on_each_member's_sign": {"agree": 4, "disagree": 0}, "on_each_pair's_order": {"agree": 6, "disagree": 0}, "mean_difference": 0.11, "mean_absolute_difference_as_percent_of_the_mean_size": 1.0, "mean_absolute_difference_in_changes_between_members_as_percent_of_their_mean_size": 1.5}, "PBEsol against r²SCAN+rVV10": {"on_each_member's_sign": {"agree": 4, "disagree": 0}, "on_each_pair's_order": {"agree": 6, "disagree": 0}, "mean_difference": 0.72, "mean_absolute_difference_as_percent_of_the_mean_size": 6.6, "mean_absolute_difference_in_changes_between_members_as_percent_of_their_mean_size": 21.5}, "LDA against r²SCAN+rVV10": {"on_each_member's_sign": {"agree": 4, "disagree": 0}, "on_each_pair's_order": {"agree": 6, "disagree": 0}, "mean_difference": 0.195, "mean_absolute_difference_as_percent_of_the_mean_size": 1.8, "mean_absolute_difference_in_changes_between_members_as_percent_of_their_mean_size": 9.5}}}, {"quantity": "the wurtzite phase's e33, in C/m²", "methods_and_checks": ["DFT, for one domain at 0 K, from structures that the learned potential PET-MAD proposed. Each functional has its own relaxations. This quantity wasn't checked against measurements in GaN."], "members": [{"member": "n = 0 (Ga48N48)", "r²SCAN+rVV10": 0.59, "r²SCAN": 0.52, "PBEsol": 0.55, "LDA": 0.62}, {"member": "n = 4 (Ga44In4N48)", "r²SCAN+rVV10": 0.63, "r²SCAN": 0.56, "PBEsol": 0.58, "LDA": 0.65}, {"member": "n = 8 (Ga40In8N48)", "r²SCAN+rVV10": 0.66, "r²SCAN": 0.6, "PBEsol": 0.61, "LDA": 0.68}, {"member": "n = 16 (Ga32In16N48)", "r²SCAN+rVV10": 0.73, "r²SCAN": 0.66, "PBEsol": 0.67, "LDA": 0.74}], "agreement": {"margin": 0.015, "all methods": {"on_each_member's_sign": {"agree": 4, "disagree": 0}, "on_each_pair's_order": {"agree": 6, "disagree": 0}}, "r²SCAN against r²SCAN+rVV10": {"on_each_member's_sign": {"agree": 4, "disagree": 0}, "on_each_pair's_order": {"agree": 6, "disagree": 0}, "mean_difference": -0.0675, "mean_absolute_difference_as_percent_of_the_mean_size": 10.3, "mean_absolute_difference_in_changes_between_members_as_percent_of_their_mean_size": 6.7}, "PBEsol against r²SCAN+rVV10": {"on_each_member's_sign": {"agree": 4, "disagree": 0}, "on_each_pair's_order": {"agree": 6, "disagree": 0}, "mean_difference": -0.05, "mean_absolute_difference_as_percent_of_the_mean_size": 7.7, "mean_absolute_difference_in_changes_between_members_as_percent_of_their_mean_size": 13.3}, "LDA against r²SCAN+rVV10": {"on_each_member's_sign": {"agree": 4, "disagree": 0}, "on_each_pair's_order": {"agree": 6, "disagree": 0}, "mean_difference": 0.02, "mean_absolute_difference_as_percent_of_the_mean_size": 3.1, "mean_absolute_difference_in_changes_between_members_as_percent_of_their_mean_size": 13.3}}}, {"quantity": "the wurtzite phase's d33 with its plane clamped, in pm/V", "methods_and_checks": ["DFT, for one domain at 0 K, from structures that the learned potential PET-MAD proposed. Each functional has its own relaxations. This quantity wasn't checked against measurements in GaN."], "members": [{"member": "n = 0 (Ga48N48)", "r²SCAN+rVV10": 1.31, "r²SCAN": 1.17, "PBEsol": 1.29, "LDA": 1.35}, {"member": "n = 4 (Ga44In4N48)", "r²SCAN+rVV10": 1.47, "r²SCAN": 1.34, "PBEsol": 1.44, "LDA": 1.5}, {"member": "n = 8 (Ga40In8N48)", "r²SCAN+rVV10": 1.64, "r²SCAN": 1.5, "PBEsol": 1.59, "LDA": 1.66}, {"member": "n = 16 (Ga32In16N48)", "r²SCAN+rVV10": 1.97, "r²SCAN": 1.82, "PBEsol": 1.91, "LDA": 1.97}], "agreement": {"margin": 0.05, "all methods": {"on_each_member's_sign": {"agree": 4, "disagree": 0}, "on_each_pair's_order": {"agree": 6, "disagree": 0}}, "r²SCAN against r²SCAN+rVV10": {"on_each_member's_sign": {"agree": 4, "disagree": 0}, "on_each_pair's_order": {"agree": 6, "disagree": 0}, "mean_difference": -0.14, "mean_absolute_difference_as_percent_of_the_mean_size": 8.8, "mean_absolute_difference_in_changes_between_members_as_percent_of_their_mean_size": 2.8}, "PBEsol against r²SCAN+rVV10": {"on_each_member's_sign": {"agree": 4, "disagree": 0}, "on_each_pair's_order": {"agree": 6, "disagree": 0}, "mean_difference": -0.04, "mean_absolute_difference_as_percent_of_the_mean_size": 2.5, "mean_absolute_difference_in_changes_between_members_as_percent_of_their_mean_size": 6.5}, "LDA against r²SCAN+rVV10": {"on_each_member's_sign": {"agree": 4, "disagree": 0}, "on_each_pair's_order": {"agree": 6, "disagree": 0}, "mean_difference": 0.0225, "mean_absolute_difference_as_percent_of_the_mean_size": 1.4, "mean_absolute_difference_in_changes_between_members_as_percent_of_their_mean_size": 6.0}}}, {"quantity": "the wurtzite phase's thickness coupling kt², in %", "methods_and_checks": ["DFT, for one domain at 0 K, from structures that the learned potential PET-MAD proposed. Each functional has its own relaxations. This quantity wasn't checked against measurements in GaN."], "members": [{"member": "n = 0 (Ga48N48)", "r²SCAN+rVV10": 0.8, "r²SCAN": 0.7, "PBEsol": 0.7, "LDA": 0.9}, {"member": "n = 4 (Ga44In4N48)", "r²SCAN+rVV10": 1.0, "r²SCAN": 0.8, "PBEsol": 0.8, "LDA": 1.0}, {"member": "n = 8 (Ga40In8N48)", "r²SCAN+rVV10": 1.1, "r²SCAN": 0.9, "PBEsol": 0.9, "LDA": 1.1}, {"member": "n = 16 (Ga32In16N48)", "r²SCAN+rVV10": 1.4, "r²SCAN": 1.2, "PBEsol": 1.2, "LDA": 1.4}], "agreement": {"margin": 0.15, "all methods": {"on_each_member's_sign": {"agree": 4, "disagree": 0}, "on_each_pair's_order": {"agree": 4, "disagree": 0, "too_close_to_tell": 2}}, "r²SCAN against r²SCAN+rVV10": {"on_each_member's_sign": {"agree": 4, "disagree": 0}, "on_each_pair's_order": {"agree": 4, "disagree": 0, "too_close_to_tell": 2}, "mean_difference": -0.175, "mean_absolute_difference_as_percent_of_the_mean_size": 16.3, "mean_absolute_difference_in_changes_between_members_as_percent_of_their_mean_size": 15.8}, "PBEsol against r²SCAN+rVV10": {"on_each_member's_sign": {"agree": 4, "disagree": 0}, "on_each_pair's_order": {"agree": 4, "disagree": 0, "too_close_to_tell": 2}, "mean_difference": -0.175, "mean_absolute_difference_as_percent_of_the_mean_size": 16.3, "mean_absolute_difference_in_changes_between_members_as_percent_of_their_mean_size": 15.8}, "LDA against r²SCAN+rVV10": {"on_each_member's_sign": {"agree": 4, "disagree": 0}, "on_each_pair's_order": {"agree": 4, "disagree": 0, "too_close_to_tell": 2}, "mean_difference": 0.025, "mean_absolute_difference_as_percent_of_the_mean_size": 2.3, "mean_absolute_difference_in_changes_between_members_as_percent_of_their_mean_size": 15.8}}}, {"quantity": "the wurtzite phase's C33, in GPa", "methods_and_checks": ["DFT, for one domain at 0 K, from structures that the learned potential PET-MAD proposed. Each functional has its own relaxations. Against measurements, the stiffness of stress-free cells in r²SCAN+rVV10 had errors of −2 to +5% (5 values) in GaN."], "members": [{"member": "n = 0 (Ga48N48)", "r²SCAN+rVV10": 449.0, "r²SCAN": 443.0, "PBEsol": 425.0, "LDA": 455.0}, {"member": "n = 4 (Ga44In4N48)", "r²SCAN+rVV10": 426.0, "r²SCAN": 420.0, "PBEsol": 403.0, "LDA": 432.0}, {"member": "n = 8 (Ga40In8N48)", "r²SCAN+rVV10": 405.0, "r²SCAN": 399.0, "PBEsol": 384.0, "LDA": 412.0}, {"member": "n = 16 (Ga32In16N48)", "r²SCAN+rVV10": 369.0, "r²SCAN": 363.0, "PBEsol": 351.0, "LDA": 376.0}], "agreement": {"margin": 1.5, "all methods": {"on_each_member's_sign": {"agree": 4, "disagree": 0}, "on_each_pair's_order": {"agree": 6, "disagree": 0}}, "r²SCAN against r²SCAN+rVV10": {"on_each_member's_sign": {"agree": 4, "disagree": 0}, "on_each_pair's_order": {"agree": 6, "disagree": 0}, "mean_difference": -6.0, "mean_absolute_difference_as_percent_of_the_mean_size": 1.5, "mean_absolute_difference_in_changes_between_members_as_percent_of_their_mean_size": 0.0}, "PBEsol against r²SCAN+rVV10": {"on_each_member's_sign": {"agree": 4, "disagree": 0}, "on_each_pair's_order": {"agree": 6, "disagree": 0}, "mean_difference": -21.5, "mean_absolute_difference_as_percent_of_the_mean_size": 5.2, "mean_absolute_difference_in_changes_between_members_as_percent_of_their_mean_size": 7.7}, "LDA against r²SCAN+rVV10": {"on_each_member's_sign": {"agree": 4, "disagree": 0}, "on_each_pair's_order": {"agree": 6, "disagree": 0}, "mean_difference": 6.5, "mean_absolute_difference_as_percent_of_the_mean_size": 1.6, "mean_absolute_difference_in_changes_between_members_as_percent_of_their_mean_size": 1.5}}}]}